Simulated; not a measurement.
{"formula": "Nb4GeC3", "space_group": "P6_3/mmc", "property": "optical response and colour of a metal", "method": {"name": "r²SCAN", "program": "dft", "known_error": "In our tests on 21 metals, its reflectance near 633 nm missed the measured one by 4 percentage points in the median, but by 19 to 28 in copper, TiN and AuAl₂, and in an earlier test by 38 in VN."}, "notes": ["The spectrum is that of independent particles, without local fields or spin–orbit coupling. The free electrons' damping isn't calculated, but taken as 0.1 eV. The transitions between bands are smeared by 0.1 eV, and their lifetimes, which would smooth peaks and dips, are left out.", "A reflectance is a flat surface's at normal incidence, and the colour is that of its mirror reflection in daylight. They and ε are means over polarisations. The film is free-standing and has that mean ε, and the sunlight is AM1.5G. The sphere is far smaller than the wavelength, and a value for a range is a mean over photon energy.", "The lowest plasmon is taken as the first energy at which ε₁ rises through zero with an ε₂ under 2, or under 5 if that zero is sharp. The strongest peak of energy loss can lie far higher. Over 8 eV ε₁ often grazes zero, so the plasmon can be many eV wide, and another zero could have counted. Its energy hasn't been tested against measurement."], "structure": {"cell": {"a": 3.183, "c": 23.368}, "sites": [["Nb", "4e", 0, 0, 0.1609], ["Nb", "4f", "1/3", "2/3", 0.0569], ["Ge", "2c", "1/3", "2/3", 0.25], ["C", "2a", 0, 0, 0], ["C", "4f", "1/3", "2/3", 0.6114]], "relaxed_in": "r²SCAN", "starting_structure": "a calculated one from the Open Quantum Materials Database"}, "values": {"unscreened_plasma_energy_of_free_electrons_eV": 4.18, "least_unscreened_plasma_energy_over_polarisations_eV": 3.75, "polarisation_of_plasmon_and_onset": "across c", "lowest_plasmon_eV": 22.53, "interband_onset_eV": null, "reflectance_percent": {"450 nm": 54, "550 nm": 58, "633 nm": 60, "650 nm": 60}, "permittivity_at_633_nm": {"ε1": -2.4, "ε2": 27}, "interband_ε2": {"0.5 eV": 72, "0.75 eV": 37, "1 eV": 27, "1.25 eV": 42, "1.5 eV": 46, "2 eV": 26, "3 eV": 16, "5 eV": 11}, "plasmonic_quality_−ε1/ε2_at_633_nm": 0.09, "colour_CIELAB": {"L*": 81, "a*": -1, "b*": 4, "C*": 4}, "sunlight_absorbed_by_an_opaque_piece_percent": 39, "daylight_through_a_10_nm_film_percent": 18, "width_of_hyperbolic_range_eV": 0.0, "absorption_of_a_small_sphere_in_water_um2_per_um3": {"400 to 700 nm": 13, "700 to 1350 nm": 3.6}, "mean_interband_ε2_from_800_to_2500_nm": 40}, "ground_state": {"method": "r²SCAN", "program": "dft", "energy_above_hull_meV_per_atom": 17, "magnetic_order": "none"}, "notes_on_the_results": {"notes": ["The free electrons' plasma energy is 4.18 eV (4.4 across c and 3.7 along c). The plasmon is given for light polarised across c, where the crystal conducts best. That polarisation's ε₁ first rises through zero at 0.90 eV, but with an ε₂ of 30 that is too damped to count as a plasmon. The lowest zero that is sharp, or has little loss, is the plasmon at 22.53 eV.", "Up to 8 eV, the mean ε₂ of the transitions between bands has a local peak of 46 at 1.4 eV. For light polarised across c, the ε₂ of the transitions between bands is already over 1 at 0.3 eV, the lowest energy that is looked at, so no onset is given. A clear window, in which it stays under 1 just above the plasmon, is looked for only where the plasmon lies under 5 eV.", "At 633 nm, depending on the polarisation, it reflects 58% across c and 63% along c, a contrast of 4 points by the unrounded values.", "The absorption of a small sphere of it in water has no strong, clear peak between 0.5 and 5 eV, but rises to 43 μm² per μm³ by 5 eV. The sphere's plasmon needs ε₁ near −3.5 and a small ε₂.", "From 4.69 eV to 5.31 eV, ε₁ is negative for one polarisation and positive for another, and that is the widest of several such stretches. But to count as hyperbolic it has to be larger in size than ε₂ in both, and no such range is 0.05 eV wide. Within that stretch it comes nearest at 5.00 eV, where ε is −1.4 + 11i across c and 3.5 + 12i along c."]}, "run_times": {"this_property": ["r²SCAN single point with independent-particle optics (16 atoms, 392 k-points, 187 bands, k·p interpolation between the k-points): 2.2 min on 4 vCPUs (AMD EPYC)."]}}